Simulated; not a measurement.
{"formula": "GeSiO4", "space_group": "P3_121", "property": "elastic stiffness", "method": {"name": "r²SCAN, from the stresses under strains of about 1% with the atoms relaxed, at 0 K", "program": "dft", "known_error": "In our tests of r²SCAN on semiconductors and insulators without moments, the bulk modulus was typically 6% from the measured one (167 crystals), and the shear modulus 4%, mostly too high (57)."}, "notes": ["The constants are the independent ones, in Voigt's notation, with x along a and y in the plane of a and b.", "The first three moduli are a polycrystal's, as Hill's means of Reuss's and Voigt's bounds, and they give the sound speeds and the Debye temperature. The hydrostatic bulk modulus is a single crystal's, in the limit of zero pressure. The minimum conductivity is Cahill's estimate of what vibrations alone would carry in the same solid fully disordered, at high temperature, and isn't the crystal's.", "An elastically stable crystal can still have unstable vibrations.", "The remaining notes are on the crystal's structure and ground state.", "The gap in r²SCAN is typically 20 to 30% too narrow, by our tests."], "values": {"bulk_modulus_GPa": 42.8, "shear_modulus_GPa": 35.3, "young_modulus_GPa": 83.0, "poisson_ratio": 0.18, "elastically_stable": true, "elastic_constants_GPa": {"C11": 73.8, "C12": 20.8, "C13": 22.6, "C33": 113, "C44": 47.0, "C14": 6.7}, "density_g_per_cm3": 3.5, "hydrostatic_bulk_modulus_GPa": 42.0, "bulk_modulus_bounds_GPa": [42.0, 43.7], "shear_modulus_bounds_GPa": [33.5, 37.1], "universal_anisotropy_index": 0.58, "bulk_over_shear_modulus": 1.21, "young_moduli_along_x_y_z_GPa": [64.0, 64.0, 103], "linear_compressibilities_along_x_y_z_per_TPa": [9.35, 9.35, 5.09], "longitudinal_sound_speed_km_per_s": 5.07, "transverse_sound_speed_km_per_s": 3.18, "mean_sound_speed_km_per_s": 3.5, "debye_temperature_K": 443, "minimum_lattice_thermal_conductivity_W_per_m_K": 1.1}, "structure": {"cell": {"a": 4.95, "c": 11.063}, "sites": [["Ge", "3a", 0.4577, 0, "1/3"], ["Si", "3b", 0.4588, 0, "5/6"], ["O", "6c", 0.1063, 0.7015, 0.2791], ["O", "6c", 0.1254, 0.7195, 0.7867]], "relaxed_in": "r²SCAN", "starting_structure": "an ordered model of a disordered alloy, made by putting other elements into a structure from the Materials Project or the Crystallography Open Database and relaxing it with the learned potential PET-OMat"}, "ground_state": {"method": "r²SCAN", "program": "dft", "energy_above_hull_meV_per_atom": 41, "magnetic_order": "none"}, "run_times": {"this_property": ["r²SCAN relaxation in a fixed cell for the elastic constants, 5 runs (18 atoms, 108 k-points): from 8 s (3 steps) to 21 s (6 steps) on 16 vCPUs (AMD EPYC), summing to 86 s."]}}